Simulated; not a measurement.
{"formula": "KAuCl2", "space_group": "R-3m", "property": "refractive index and optical absorption", "method": {"name": "r²SCAN+rVV10 by independent particles, moved to HSE06's gap, without excitons, local fields, phonons or spin–orbit coupling", "program": "dft", "known_error": "In our tests on 54 crystals with direct gaps over 1.2 eV, it missed the refractive index measured below the gap by 3% on average, while Abbe numbers were about a quarter too high, and absorption near the edge was often only half the measured."}, "notes": ["If p, d or f levels of Au form a band edge, spin–orbit coupling mixes them, which can brighten a weak or forbidden transition, though not one that parity forbids, and can shrink the spread between polarisations.", "The onsets rest on HSE06's gap, which is too narrow in such halides, and leave out excitons, which lower a real edge and so take back part of that error. In our tests on five, that gap lay from 1.5 eV under the measured edge of absorption to 0.3 above it.", "The remaining notes are on the crystal's structure and ground state.", "In our tests on compounds of Rh, Ir, Pd, Pt or Au with oxygen or a halogen, the gap in r²SCAN+rVV10 was typically 30 to 50% narrower than HSE06's, which may itself be too wide.", "With spin–orbit coupling a gap in r²SCAN+rVV10 is usually too narrow, so it needn't be nearer the real one than the gap without."], "caution": "Some of these results are doubtful; see the notes after them.", "values": {"refractive_index_at_long_wavelengths": 1.84, "electronic_permittivity": 3.4, "refractive_index_at_589_nm": 1.88, "refractive_index_at_589_nm_by_polarisation": {"across c": 1.79, "along c": 2.03}, "birefringence_at_long_wavelengths": 0.227, "birefringence_at_589_nm": 0.241, "abbe_number": 35, "onset_of_direct_absorption_at_1_per_μm_eV": 4.92, "onset_above_band_gap_eV": 0.83, "onset_of_direct_absorption_at_10_per_μm_eV": 6.15, "direct_absorption_at_589_nm_per_μm": 0, "efficiency_of_an_ideal_solar_cell_0.5_μm_thick_by_direct_absorption_percent": 0.0}, "structure": {"cell": {"a": 5.804, "c": 10.701}, "sites": [["K", "3a", 0, 0, 0], ["Au", "3b", 0, 0, 0.5], ["Cl", "6c", 0, 0, 0.286]], "relaxed_in": "r²SCAN+rVV10", "starting_structure": "a calculated one from the Alexandria database"}, "ground_state": {"method": "r²SCAN+rVV10", "program": "dft", "energy_above_hull_meV_per_atom": 79, "magnetic_order": "none"}, "notes_on_the_results": {"notes": ["Every transition is moved up by 1.09 eV, which makes the least direct gap 4.77 eV, as in HSE06. The band gap in HSE06 is 4.09 eV, and without phonons nothing is absorbed between the two.", "The transition across r²SCAN+rVV10's least direct gap, at Γ, is forbidden or nearly so: its Kane energy 2|p|²/m is under 0.01 eV. The first transition at that point whose mean Kane energy is 1 eV or more lies 2.28 eV higher.", "Some polarisation reaches 1 per μm at 4.90 eV, and at 5.57 eV all of them do, a spread of 0.67 eV. By axis, it is first reached at 4.90 eV across c and 5.57 eV along c.", "Up to 12 eV, the mean ε₂, smoothed by 0.1 eV, has a peak of 8.0 at 8.7 eV.", "Spin–orbit coupling, which is left out, narrows the least direct gap by 0.23 eV, and may move the onsets by as much.", "The remaining notes are on the crystal's structure and ground state.", "The crystal's relaxation began in space group C2/m with 4 atoms in the primitive cell, and ended within 0.03 Å of the higher symmetry of space group R-3m."]}, "run_times": {"this_property": ["HSE06 single point with band energies (4 atoms, 48 k-points, bands at 2 k-points): 9 s on 16 vCPUs (Intel Xeon).", "r²SCAN+rVV10 single point with independent-particle optics (4 atoms, 175 k-points, 41 bands, k·p interpolation between the k-points): 25 s on 4 vCPUs (Intel Xeon).", "r²SCAN+rVV10 single point with independent-particle optics (4 atoms, 175 k-points, 1 k-point for the optics, 11 empty bands): 9 s on 4 vCPUs (Intel Xeon).", "Together these used 4.7 vCPU-minutes."]}}